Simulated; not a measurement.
{"formula": "Eu2TeBr2", "space_group": "R-3m", "property": "one free layer's structure and bands, and the energy to peel it off the crystal", "method": {"name": "r²SCAN+rVV10, with HSE06 for the gap that is marked so", "program": "our DFT code", "known_error": "Layers with moments or a Hubbard U are all but untested against measurement, and in our tests of r²SCAN+rVV10 on others its exfoliation energies lay within the wide scatter of measurements for three crystals and 35% under the one measurement for a fourth, the gaps of 11 monolayers were on average a fifth narrower than tunnelling spectra give on a substrate (which itself narrows them), and the ionisation energies of three dichalcogenides were within 0.15 eV of the usual values on a substrate, so that with the narrow gaps their affinities came out 0.4 to 0.6 eV too large, while wide-gap BN's ionisation energy was 1.5 eV too small. Those tests were all without HSE06."}, "notes": ["The layer's other figures leave out spin–orbit coupling.", "The free layer keeps the order of spins that it has within the crystal, and no other was tried.", "The shortest contact between the crystal's layers is Br–Br.", "The layer was relaxed with about 14 Å of vacuum between its images, keeping its symmetry, and wasn't tested for distortions or unstable vibrations. Its cell is converged to about 0.3% by its stress, with any steps made between relaxations in fixed cells.", "The space group and the ground state are the bulk crystal's, as are the sizes of the errors in the later notes, though their warnings about the method hold for the layer too.", "The remaining notes are on the crystal's structure and ground state.", "r²SCAN can make the volume of a compound of divalent Eu 5% too small.", "r²SCAN puts europium's filled 4f states too high, so the real gap may be much wider than r²SCAN's.", "The ground state's two gaps alone don't show whether spin–orbit coupling has inverted the bands.", "With spin–orbit coupling a gap in r²SCAN+rVV10 is usually too narrow, unless the bands are inverted, so it needn't be nearer the real one than the gap without.", "r²SCAN+rVV10 can choose the wrong magnetic order, or give one to a crystal that really has none."], "caution": "Some of these results are doubtful; see the notes after them.", "values": {"exfoliation_energy_meV_per_Å2": 11.2, "exfoliation_energy_meV_per_atom": 40, "exfoliation_energy_from_a_better_stacking_meV_per_Å2": 12.8, "layer_band_gap_eV": 0.54, "layer_gap_is_direct": false, "layer_least_direct_gap_within_one_spin_eV": 0.65, "layer_valence_top_at": "Γ", "layer_conduction_bottom_at": "M", "layer_band_gap_hse06_eV": 2.19, "layer_band_gap_with_spin_orbit_eV": 0.37, "layer_ionisation_energy_eV": 4.0, "layer_electron_affinity_eV": 3.46, "layer_magnetic_order": "ferromagnetic", "layer_net_moment_μB_per_formula_unit": 14.0, "layer_thickness_between_outermost_nuclei_Å": 6.95, "layer_strain_when_freed_percent": -0.2, "layer_spacing_in_the_crystal_Å": 9.88, "shortest_contact_between_layers_Å": 3.96}, "structure": {"free_layer": {"layer_group_in_its_standard_setting": "p-3m1", "cell": {"a": 4.522, "b": 4.522, "gamma": 120.0}, "columns": ["element", "x", "y", "height_Å", "moment_within_its_sphere_μB"], "atoms": [["Eu", 0.6667, 0.3333, -1.941, 6.88], ["Eu", 0.3333, 0.6667, 1.941, 6.88], ["Te", 0.0, 0.0, 0.0, -0.06], ["Br", 0.3333, 0.6667, -3.474, -0.03], ["Br", 0.6667, 0.3333, 3.474, -0.03]], "relaxed_in": "r²SCAN+rVV10"}, "bulk_crystal": {"cell": {"a": 4.531, "c": 29.632}, "sites": [["Eu", "6c", 0, 0, 0.3987], ["Te", "3a", 0, 0, 0], ["Br", "6c", 0, 0, 0.2168]], "relaxed_in": "r²SCAN+rVV10", "starting_structure": "a calculated one from the Alexandria database"}}, "ground_state": {"method": "r²SCAN+rVV10", "program": "our DFT code", "energy_above_hull_meV_per_atom": 47, "magnetic_order": "ferromagnetic", "kind_of_order_is_decided_in_this_method": false}, "notes_on_the_results": {"notes": ["By an estimate from runs of rigid layers, the crystal would gain 1.7 meV/Å² by sliding its layers to another stacking.", "Where the edges lie is less sure than the gap, since other valleys may come close.", "In HSE06, by our DFT code, at the same positions and without spin–orbit coupling, the layer's gap is 2.19 eV. With divalent europium this gap depends on the code: VASP's is usually about 0.3 eV narrower than our DFT code's. The crystal's gap in HSE06 is 2.12 eV.", "In our DFT code's r²SCAN+rVV10, the layer's gap is 0.37 eV with spin–orbit coupling and 0.54 eV without. The run with the coupling was started with the spins along the layer's normal.", "The remaining notes are on the crystal's structure and ground state.", "The magnetic order is undecided, since the lowest states are too close to rank with confidence.", "The gap depends on the order: in r²SCAN+rVV10 and on the same k-points, another state, with opposed spins and no net moment, has a gap that is 0.07 eV wider."]}, "run_times": {"this_property": ["Our DFT code, r²SCAN+rVV10 single point, 7 runs (5 atoms, spin-polarised): from 17 s to 34 s (both of those: 196 k-points) on 4 vCPUs (Intel Xeon), summing to 2.9 min.", "Our DFT code, r²SCAN+rVV10 single point (5 atoms, 196 k-points, spin-polarised): 9 s on 16 vCPUs (AMD EPYC).", "Our DFT code, r²SCAN+rVV10 relaxation in a fixed cell, 3 runs (5 atoms, 49 k-points, spin-polarised, cell with vacuum): from 8 s (4 steps) to 9 s (3 steps) on 16 vCPUs (AMD EPYC), summing to 26 s.", "Our DFT code, r²SCAN+rVV10 single point with band energies, 2 runs (5 atoms, 49 k-points, bands at 39 k-points, spin-polarised, cell with vacuum): 9 s each on 16 vCPUs (AMD EPYC).", "Our DFT code, r²SCAN+rVV10 single point with band energies, 3 runs (5 atoms, spin-polarised, cell with vacuum): from 32 s to 35 s (both of those: 49 k-points, bands at 13 k-points) on 4 vCPUs (Intel Xeon), summing to 1.7 min.", "Our DFT code, HSE06 single point with band energies, 2 runs (5 atoms, spin-polarised): 14 s (49 k-points, bands at 3 k-points) and 22 s (25 k-points, bands at 2 k-points, cell with vacuum) on 16 vCPUs (AMD EPYC).", "Our DFT code, r²SCAN+rVV10+SOC single point with band energies, 2 runs (5 atoms, 36 k-points, cell with vacuum): 11 s (bands at 11 k-points) and 19 s (with a search for the band edges over many further k-points) on 16 vCPUs.", "Together these used 50 vCPU-minutes."]}}